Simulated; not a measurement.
{"material": "amorphous Si₈₅Mg₁₅ oxynitride with 9% N", "family": "silicate glasses and oxynitrides", "design": {"base": "Si", "second": "Mg", "second_percent": 15, "third": null, "third_percent": 0, "fourth": null, "fourth_percent": 0, "nitrogen": 9}, "nominal_atomic_percent": {"Mg": 5.41, "N": 5.75, "O": 58.15, "Si": 30.68}, "method": "One cell of this glass, which learned potentials quenched from the melt and DFT then relaxed. One cell's values scatter about the glass's. Springs kept the hot anions from pairing. So fast a quench leaves more disorder than a real glass has, and the composition may really crystallise or unmix. VASP then calculated the cells in r²SCAN+rVV10 at one k-point, without spin. A cell counts as relaxed if no force is over 0.15 eV/Å. A learned potential proposes how the ions follow a strain or a field, and directions in which it slides are pinned. That can leave one cell's modulus a fifth too high. The moduli are Voigt's averages, an upper bound. Neighbours are counted within 1.32 times the cation's usual distance to its three nearest anions, and their means are over the cations. The mean bond length averages each kind of bond's median. The formation energy is from the elements' crystals and molecules, whose runs had their own cutoff and k-meshes, with no correction. The electrons' responses are plain r²SCAN's. The spectrum is of independent electrons on a finer mesh, with the empty bands raised by HSE06's shift. Tauc's line is fitted where α is 30,000 to 200,000 per cm, and no gap is given where it ends well below the cells' lowest transitions. The index is at 633 nm, from ε∞ in a finite field, with that spectrum's dispersion.", "check_against_measurements": {"summary": "Against measurements on dense films and bulk glasses of oxides and oxynitrides, this method's mean error, and its root-mean-square error in a change, were: density 1% low and 5% (45 cases); Young's modulus 18% low and 21% (29 cases); index 1% high and 3% (34 cases); dielectric constant κ 3% low and 37% (76 cases); Tauc gap 13% low and 23% (31 cases, and 1 with no value). Over amorphous materials of all sorts, they were 1% high and 2% for 50 bond lengths, and 1% high and 13% for 53 coordination numbers. No formation energy or thermal conductivity was compared.", "properties": {"density": {"bar": "met", "least_change_taken_as_resolved": "12%"}, "Young's modulus": {"bar": "missed, with an error in a change of 21% (23% among films), against a bar of 11% and 64% for predicting no change", "least_change_taken_as_resolved": "26%"}, "refractive index": {"bar": "missed, with an error in a change of 4.1% among films, against a bar of 3.5% and 19% for predicting no change", "least_change_taken_as_resolved": "7%"}, "dielectric constant κ": {"bar": "missed, with an error in a change of 37% (45% among films), against a bar of 15% and 90% for predicting no change", "least_change_taken_as_resolved": "57%"}, "Tauc gap": {"bar": "missed, with an error in a change of 23%, against a bar of 9% and 39% for predicting no change", "least_change_taken_as_resolved": "26%"}, "mean bond length": {"bar": "missed, with an error in a change of 2.7% among films, against a bar of 2% and 22% for predicting no change", "least_change_taken_as_resolved": "4%"}, "mean coordination number": {"bar": "missed, with an error in a change of 13% (15% among films), against a bar of 10% and 69% for predicting no change", "least_change_taken_as_resolved": "17%"}}}, "atoms_in_the_cell": {"Mg": 6, "N": 6, "O": 59, "Si": 31}, "density_g_per_cm3": 2.354, "youngs_modulus_gpa": 70.688, "mean_coordination": 3.973, "mean_bond_length_angstrom": 1.691, "formation_energy_ev_per_atom": -2.765, "bulk_modulus_gpa": 46.19, "shear_modulus_gpa": 28.39, "failures": [], "structure_from_the_learned_potential": {"cubic_cell_side_angstrom": 11.316, "positions_angstrom": {"Mg": [[5.434, 3.409, 9.807], [8.574, 2.548, 9.273], [8.44, 1.399, 1.654], [3.256, 11.243, 2.166], [5.346, 0.698, 0.204], [2.922, 4.805, 10.456]], "N": [[2.857, 8.074, 0.542], [11.29, 7.904, 0.139], [5.645, 5.531, 7.028], [7.259, 10.326, 9.175], [7.208, 3.284, 6.137], [2.861, 3.396, 0.679]], "O": [[7.183, 7.562, 3.303], [9.905, 10.381, 4.442], [10.011, 3.576, 9.771], [7.341, 9.909, 4.609], [1.666, 1.828, 10.034], [8.767, 10.382, 6.86], [5.161, 1.432, 9.679], [9.988, 2.917, 6.133], [8.404, 1.439, 7.625], [4.471, 3.279, 6.43], [5.661, 1.113, 7.036], [2.946, 5.253, 6.146], [4.083, 10.564, 0.477], [0.228, 6.563, 2.476], [3.911, 4.425, 8.764], [3.242, 7.367, 3.319], [4.745, 10.398, 8.334], [7.33, 7.609, 5.845], [1.393, 3.259, 5.583], [2.445, 4.423, 3.448], [3.413, 10.043, 3.587], [5.268, 8.777, 10.319], [9.152, 7.294, 1.628], [5.138, 8.45, 4.798], [1.616, 1.022, 1.299], [3.164, 1.193, 7.97], [7.975, 5.842, 7.554], [5.045, 8.151, 1.517], [0.719, 10.714, 2.941], [0.591, 1.821, 7.545], [0.068, 7.997, 4.742], [1.62, 6.075, 10.422], [1.238, 10.895, 8.524], [6.247, 3.837, 0.189], [3.761, 5.667, 1.406], [8.314, 1.009, 5.094], [7.322, 0.361, 0.371], [5.558, 1.823, 4.484], [10.162, 0.858, 1.926], [7.634, 5.207, 2.199], [9.098, 0.441, 9.656], [10.329, 5.328, 0.476], [4.814, 1.18, 2.031], [8.978, 9.619, 0.007], [8.794, 3.237, 0.77], [0.152, 2.982, 0.572], [7.024, 3.642, 8.752], [1.807, 8.63, 9.587], [0.585, 5.539, 4.901], [0.622, 8.507, 7.286], [1.006, 10.29, 5.51], [0.119, 10.544, 0.276], [2.658, 8.318, 5.579], [0.069, 1.212, 4.869], [10.61, 9.408, 9.341], [7.042, 2.607, 2.407], [6.179, 8.056, 8.071], [4.747, 3.703, 2.781], [9.444, 6.243, 3.978]], "Si": [[7.027, 4.504, 7.391], [5.705, 2.366, 5.989], [8.57, 10.712, 5.249], [8.326, 6.555, 2.807], [3.362, 4.224, 2.089], [8.531, 2.221, 6.153], [1.586, 7.593, 10.824], [1.111, 8.7, 5.768], [8.107, 10.778, 10.615], [5.839, 9.362, 8.937], [10.609, 6.751, 1.148], [7.342, 3.89, 1.319], [10.55, 9.338, 10.97], [10.214, 3.813, 11.304], [11.053, 6.583, 4.027], [0.207, 2.306, 6.05], [6.712, 8.401, 4.592], [3.693, 7.237, 1.787], [4.303, 8.995, 0.289], [8.39, 11.199, 8.204], [3.608, 8.655, 4.286], [0.203, 0.16, 1.592], [1.618, 2.351, 0.287], [0.093, 10.99, 4.409], [5.485, 2.292, 2.944], [0.762, 9.372, 8.63], [4.674, 0.713, 8.291], [1.931, 4.655, 4.983], [6.73, 6.871, 7.133], [4.14, 4.715, 7.146], [1.656, 1.125, 8.558]]}}, "structure_relaxed_by_dft": {"cubic_cell_side_angstrom": 11.298, "positions_angstrom": {"Mg": [[5.393, 3.43, 9.809], [8.53, 2.545, 9.294], [8.425, 1.38, 1.673], [3.264, 11.224, 2.165], [5.323, 0.706, 0.2], [2.715, 4.622, 10.246]], "N": [[2.869, 8.037, 0.536], [11.267, 7.89, 0.133], [5.632, 5.518, 7.017], [7.262, 10.313, 9.158], [7.204, 3.283, 6.117], [2.876, 3.401, 0.643]], "O": [[7.159, 7.556, 3.303], [9.878, 10.346, 4.417], [9.992, 3.565, 9.749], [7.315, 9.902, 4.62], [1.676, 1.877, 10.001], [8.774, 10.382, 6.853], [5.152, 1.436, 9.668], [9.988, 2.94, 6.11], [8.431, 1.457, 7.62], [4.476, 3.271, 6.363], [5.679, 1.109, 7.039], [2.944, 5.248, 6.085], [4.042, 10.564, 0.455], [0.222, 6.557, 2.466], [3.869, 4.368, 8.692], [3.21, 7.38, 3.327], [4.737, 10.379, 8.327], [7.323, 7.596, 5.845], [1.418, 3.234, 5.545], [2.423, 4.403, 3.396], [3.394, 10.052, 3.609], [5.304, 8.791, 10.337], [9.122, 7.288, 1.618], [5.12, 8.431, 4.806], [1.629, 1.018, 1.302], [3.17, 1.203, 7.943], [7.958, 5.822, 7.559], [5.034, 8.19, 1.552], [0.72, 10.675, 2.932], [0.598, 1.821, 7.52], [0.079, 7.981, 4.735], [1.597, 6.039, 10.435], [1.255, 10.884, 8.543], [6.24, 3.808, 0.201], [3.837, 5.672, 1.467], [8.315, 1.017, 5.084], [7.294, 0.373, 0.38], [5.577, 1.774, 4.48], [10.158, 0.865, 1.922], [7.616, 5.194, 2.213], [9.08, 0.462, 9.667], [10.303, 5.317, 0.474], [4.818, 1.163, 2.03], [8.963, 9.614, 0.034], [8.79, 3.22, 0.779], [0.16, 2.979, 0.573], [6.982, 3.62, 8.741], [1.802, 8.597, 9.572], [0.572, 5.506, 4.873], [0.607, 8.501, 7.284], [0.984, 10.286, 5.518], [0.133, 10.533, 0.267], [2.654, 8.324, 5.603], [0.044, 1.212, 4.844], [10.584, 9.415, 9.327], [7.044, 2.597, 2.42], [6.165, 8.04, 8.065], [4.734, 3.67, 2.796], [9.422, 6.242, 3.972]], "Si": [[7.01, 4.488, 7.383], [5.72, 2.349, 5.974], [8.557, 10.7, 5.244], [8.303, 6.552, 2.803], [3.381, 4.227, 2.06], [8.536, 2.234, 6.14], [1.586, 7.565, 10.814], [1.103, 8.695, 5.771], [8.088, 10.763, 10.615], [5.842, 9.35, 8.93], [10.581, 6.742, 1.14], [7.338, 3.876, 1.329], [10.53, 9.327, 10.957], [10.196, 3.802, 11.284], [11.033, 6.571, 4.018], [0.215, 2.308, 6.022], [6.694, 8.391, 4.599], [3.702, 7.235, 1.806], [4.292, 8.992, 0.295], [8.394, 11.198, 8.199], [3.592, 8.656, 4.299], [0.213, 0.153, 1.588], [1.625, 2.345, 0.298], [0.082, 10.967, 4.395], [5.489, 2.27, 2.95], [0.76, 9.363, 8.628], [4.676, 0.714, 8.278], [1.928, 4.637, 4.933], [6.719, 6.853, 7.13], [4.13, 4.698, 7.082], [1.664, 1.133, 8.535]]}}, "run_times": ["melt and quench on the learned potential PET-MAD-S 1.6 (with VASP's single points, to correct its pressure), 6 runs (100 to 103 atoms): 6,845 to 7,986 s each on 4 vCPUs (AMD EPYC).", "r²SCAN+rVV10 relaxation in VASP, 6 runs (100 to 103 atoms): 345 to 560 s each on 16 vCPUs (AMD EPYC, Intel Xeon).", "r²SCAN response to a field in VASP, 4 runs (100 to 102 atoms): 684 to 1,653 s each on 16 vCPUs (AMD EPYC, Intel Xeon).", "r²SCAN response to a field in VASP (again, by damped steps, as the Born charges had missed their sum rule), 2 runs (100 to 102 atoms): 1,769 to 2,716 s each on 16 vCPUs (AMD EPYC).", "r²SCAN+rVV10 force constants in VASP, 4 runs (100 to 102 atoms): 517 to 997 s each on 16 vCPUs (AMD EPYC, Intel Xeon).", "r²SCAN+rVV10 elastic constants in VASP, 6 runs (100 to 103 atoms): 664 to 1,055 s each on 16 vCPUs (AMD EPYC, Intel Xeon).", "HSE06 levels in VASP, 4 runs (100 to 102 atoms): 113 to 220 s each on 16 vCPUs (AMD EPYC).", "r²SCAN optical spectrum in VASP, 4 runs (100 to 102 atoms): 343 to 937 s each on 16 vCPUs (Intel Xeon)."]}